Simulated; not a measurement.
{"formula": "K5Na(S2O6)2Cl2", "space_group": "P4/mnc", "property": "orbital make-up of the electronic states", "method": {"name": "r²SCAN, with Löwdin's projections of the states", "program": "our DFT code", "known_error": "In our tests on 61 crystals, our DFT code and VASP agreed within 0.05 eV on a centre and 1 point on a share nine times in ten, but another choice of orbitals often changes a share by 10 to 60% of itself, and typically moves a centre by 0.1 eV, or by 0.3 for an early metal's d and 0.7 for a metal's p."}, "notes": ["Our DFT code projects the states on free atoms' orbitals, made orthogonal by Löwdin's method, and our own script averages over energy, so counts and shares are approximate.", "A shell's centre is the mean energy of the middle 80% of its filled states, over all its element's atoms, and its marks are the means around their 10% and 90% points. Its count includes its share of the bonds, so a formally empty shell has one too.", "Energies are from the valence-band top, and states are counted down to −12 eV, or −17 for K 3p. A shell may have gaps between its marks, so its centre is a mean and needn't be a level. Weight in a distant band can pull a mark far out, and the centre too.", "The shares of the highest filled and the lowest empty state are means over any states that are degenerate with them. Those within 0.3 eV can differ, since a flatter band nearby can outweigh that state.", "The remaining notes are on the crystal's structure and ground state.", "The gap in r²SCAN is typically 20 to 30% too narrow, by our tests."], "caution": "Some of these results are doubtful; see the notes after them.", "values": {"filled_shells": {"K 3p": {"electrons_per_atom": 6.0, "centre_eV": -11.04, "lower_mark_eV": -11.4, "upper_mark_eV": -10.8}, "S 3p": {"electrons_per_atom": 1.8, "centre_eV": -6.5, "lower_mark_eV": -11.0, "upper_mark_eV": -3.2}, "Cl 3p": {"electrons_per_atom": 5.8, "centre_eV": -0.18, "lower_mark_eV": -0.6, "upper_mark_eV": 0.0}, "O 2p": {"electrons_per_atom": 4.9, "centre_eV": -2.9, "lower_mark_eV": -6.4, "upper_mark_eV": -0.6}}, "shares_within_0.3_eV_of_the_valence_band_top_percent": {"Cl 3p": 82, "O 2p": 13, "S 3p": 1, "the rest": 4}, "shares_within_0.3_eV_of_the_conduction_band_bottom_percent": {"O 2p": 20, "S 3p": 19, "the rest": 61}, "shares_of_the_highest_filled_state_percent": {"Cl 3p": 86, "O 2p": 12, "the rest": 2}, "shares_of_the_lowest_empty_state_percent": {"S 3p": 12, "O 2p": 10, "the rest": 78}}, "structure": {"cell": {"a": 8.511, "c": 11.563}, "sites": [["K", "2a", 0, 0, 0], ["K", "8g", 0.1843, 0.6843, 0.25], ["Na", "2b", 0, 0, 0.5], ["S", "8h", 0.1039, 0.4288, 0], ["Cl", "4e", 0, 0, 0.2644], ["O", "8h", 0.2299, 0.5451, 0], ["O", "16i", 0.0926, 0.3355, 0.1058]], "relaxed_in": "r²SCAN", "starting_structure": "a calculated one from the Materials Project"}, "ground_state": {"method": "r²SCAN", "program": "our DFT code", "energy_above_hull_meV_per_atom": 18, "magnetic_order": "none"}, "notes_on_the_results": {"notes": ["What a shell has below the lowest energy that is counted, as in the 2s bands of N, O and F, is left out, so its count can be short. That limit may run through a band here, so the marks and centres of S 3p may depend on it.", "The highest energy at which K 3p holds most of the states is −10.69 eV, and the next band begins 2.40 eV above that.", "The rest of the states lies in shells that aren't named, such as most elements' outer s, or in no orbital, as between the atoms. At the conduction-band bottom it is so large that the named shells are a poor description. Most metals' empty p shells aren't projected on, so their neighbours' counts and shares take in part of that weight."]}, "run_times": {"this_property": ["Our DFT code, r²SCAN single point with density of states (48 atoms, 3×3×3 k-mesh, 245-point k-mesh for the density of states): 51 s on 16 vCPUs (AMD EPYC)."]}}